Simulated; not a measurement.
{"formula": "C8H10Cl2O4Pb2", "space_group": "P2_1/c", "property": "refractive index and optical absorption", "method": {"name": "r²SCAN+rVV10 by independent particles, moved to HSE06's gap, without excitons, local fields, phonons or spin–orbit coupling", "program": "dft", "known_error": "In our tests on 54 crystals with direct gaps over 1.2 eV, it missed the refractive index measured below the gap by 3% on average, while Abbe numbers were about a quarter too high, and absorption near the edge was often only half the measured."}, "notes": ["If p, d or f levels of Pb form a band edge, spin–orbit coupling mixes them, which can brighten a weak or forbidden transition, though not one that parity forbids, and can shrink the spread between polarisations.", "The onsets share the error of HSE06's gap. In our tests on ten halides of Tl or Pb, HSE06 without spin–orbit coupling missed the measured gap by 0.3 eV on average, either way.", "In our tests on five halides of Tl or Pb, HSE06's gap with the coupling was 0.4 to 1.0 eV narrower than the measured one.", "The remaining notes are on the crystal's structure and ground state.", "The gap in r²SCAN+rVV10 is typically 20 to 30% too narrow, by our tests.", "With spin–orbit coupling a gap in r²SCAN+rVV10 is usually too narrow, so it needn't be nearer the real one than the gap without."], "caution": "Some of these results are doubtful; see the notes after them.", "structure": {"cell": {"a": 9.737, "b": 8.886, "c": 6.57, "beta": 96.23}, "sites": [["Pb", "4e", 0.0629, 0.1234, 0.2559], ["H", "4e", 0.2901, 0.579, 0.6533], ["H", "4e", 0.3567, 0.6049, 0.3072], ["H", "4e", 0.3726, 0.099, 0.1817], ["H", "4e", 0.4801, 0.0995, 0.6444], ["H", "4e", 0.4897, 0.2053, 0.8715], ["C", "4e", 0.2294, 0.0841, 0.7961], ["C", "4e", 0.3632, 0.0079, 0.8776], ["C", "4e", 0.3765, 0.5123, 0.6101], ["C", "4e", 0.4888, 0.0901, 0.8111], ["O", "4e", 0.1212, 0.0637, 0.8892], ["O", "4e", 0.226, 0.1673, 0.6409], ["Cl", "4e", 0.1353, 0.679, 0.9631]], "relaxed_in": "r²SCAN+rVV10", "starting_structure": "a measured one from the Crystallography Open Database"}, "values": {"refractive_index_at_long_wavelengths": 1.87, "electronic_permittivity": 3.49, "refractive_index_at_589_nm": 1.91, "refractive_index_at_589_nm_by_polarisation": {"at 48° from a": 1.87, "along b": 1.9, "at 42° from c": 1.95}, "birefringence_at_long_wavelengths": 0.077, "birefringence_at_589_nm": 0.083, "abbe_number": 33, "onset_of_direct_absorption_at_1_per_μm_eV": 5.25, "onset_above_band_gap_eV": 0.3, "onset_of_direct_absorption_at_10_per_μm_eV": 5.46, "direct_absorption_at_589_nm_per_μm": 0, "efficiency_of_an_ideal_solar_cell_0.5_μm_thick_by_direct_absorption_percent": 0.0}, "ground_state": {"method": "r²SCAN+rVV10", "program": "dft", "energy_above_hull_meV_per_atom": 88, "magnetic_order": "none"}, "notes_on_the_results": {"notes": ["Every transition is moved up by 0.81 eV, which makes the least direct gap 4.94 eV, as in HSE06. That is also its band gap.", "The transition across r²SCAN+rVV10's least direct gap, at Γ, is forbidden or nearly so: its Kane energy 2|p|²/m is under 0.01 eV. The first transition at that point whose mean Kane energy is 1 eV or more lies 0.37 eV higher.", "Direct absorption that is under 1 per μm, but can still matter in a thick piece, begins at the least direct gap of 4.94 eV.", "Some polarisation reaches 1 per μm at 5.23 eV, and at 5.37 eV all of them do, a spread of 0.14 eV. The first polarisation lies at 34° from a and the last along b, 90° apart.", "Up to 12 eV, the mean ε₂, smoothed by 0.1 eV, has a peak of 5.7 at 6.9 eV.", "Spin–orbit coupling, which is left out, narrows the least direct gap by 0.60 eV, and may move the onsets by as much."]}, "run_times": {"this_property": ["HSE06 single point with band energies (52 atoms, 12 k-points, bands at 6 k-points): 48 s on 16 vCPUs (AMD EPYC).", "r²SCAN+rVV10 single point with independent-particle optics, 2 runs (52 atoms, 36 k-points): 26 s (1 k-point for the optics, 81 empty bands) and 7.0 min (132 empty bands, k·p interpolation between the k-points) on 16 vCPUs (AMD EPYC).", "Together these used 2.2 vCPU-hours."]}}